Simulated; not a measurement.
{"formula": "InGa8Al2", "space_group": "C2/m", "property": "electric field gradients and quadrupole couplings", "method": {"name": "r²SCAN", "program": "dft", "known_error": "In our tests on 74 crystals, 83 quadrupole couplings of various elements lay typically 10% from the measured ones, and within 25% four times in five, though small ones can be far off."}, "notes": ["The gradients are for atoms at rest. Vzz is the tensor's principal value of largest size. A coupling is the size of eQVzz/h, for the isotope's tabulated quadrupole moment Q (Stone, IAEA, INDC(NDS)-0833, 2021). A site's number counts its element's sites in the structure's order.", "Spin–orbit coupling is left out, which can move the gradients at and beside In. In our tests it moved some heavy elements' by next to nothing, and Bi's in Bi₂Se₃ by over half."], "caution": "Some of these results are doubtful; see the notes after them.", "values": {"sites": {"In": {"Vzz_1e21_V_per_m2": 14.7, "asymmetry": 0.19, "isotope": "115In", "quadrupole_coupling_size_MHz": 275, "highest_NQR_line_MHz": 45.7}, "Ga1": {"Vzz_1e21_V_per_m2": 2.64, "asymmetry": 0.99, "isotope": "69Ga", "quadrupole_coupling_size_MHz": 10.9, "highest_NQR_line_MHz": 6.29}, "Ga2": {"Vzz_1e21_V_per_m2": -2.21, "asymmetry": 0.73, "isotope": "69Ga", "quadrupole_coupling_size_MHz": 9.14, "highest_NQR_line_MHz": 4.96}, "Ga3": {"Vzz_1e21_V_per_m2": -6.71, "asymmetry": 0.6, "isotope": "69Ga", "quadrupole_coupling_size_MHz": 27.8, "highest_NQR_line_MHz": 14.7}, "Al": {"Vzz_1e21_V_per_m2": -1.32, "asymmetry": 0.78, "Vzz_axis": "along b (towards a neighbouring Al)", "isotope": "27Al", "quadrupole_coupling_size_MHz": 4.67, "highest_NQR_line_MHz": 1.28}}}, "structure": {"cell": {"a": 9.052, "b": 9.438, "c": 5.759, "beta": 118.47}, "sites": [["In", "2a", 0, 0, 0], ["Ga", "4g", 0, 0.2964, 0], ["Ga", "4i", 0.3165, 0, 0.0509], ["Ga", "8j", 0.189, 0.1354, 0.5606], ["Al", "4h", 0, 0.3546, 0.5]], "relaxed_in": "r²SCAN", "starting_structure": "a calculated one from the Alexandria database"}, "ground_state": {"method": "r²SCAN", "program": "dft", "energy_above_hull_meV_per_atom": 109, "magnetic_order": "none"}, "notes_on_the_results": {"notes": ["By Löwdin's projections, Al's p orbital along the axis of Vzz holds 0.70 electrons, and the two across it 0.62 each on average. These counts move charge from anions to cations, so they compare only between sites with like neighbours, and to about 0.03 electron. In our tests an imbalance of under 0.2 electron followed the gradient poorly.", "At In, Ga1, Ga2 and Ga3, a coarser mesh of k-points may change the gradient by up to a quarter, or by 0.04 × 10²¹ V/m² where it is small.", "Where the asymmetry is near 1, Vzz's sign and axis say little."]}, "run_times": {"this_property": ["r²SCAN single point with electric field gradients, 2 runs (11 atoms): 13 s (441 k-points) and 19 s (891 k-points) on 16 vCPUs (AMD EPYC).", "r²SCAN single point (11 atoms, 441 k-points): 16 s on 16 vCPUs (AMD EPYC).", "Together these used 13 vCPU-minutes."]}}